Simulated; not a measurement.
{"formula": "Ti2ZnC", "space_group": "R-3m", "property": "relaxed structure and formation energy", "method": {"name": "r²SCAN", "program": "dft", "known_error": "On alloys and other crystals with few anions or none in our tests, it missed measured formation enthalpies by 0.05 eV per atom and volumes by 1.5% on average. Its competing phases and elements may have used any of our builds. Put on one zero, their energies agreed within 0.13 meV per atom in nine of ten, but about one magnetic run in fifty ended in another state."}, "notes": ["A learned potential took the relaxation's first steps, and DFT finished it. No distortion of lower symmetry was looked for, except any that an order of spins or orbitals brings, so the crystal may be unstable against one.", "The hull is built from a list of measured and predicted phases of these elements, in the same method. Most of those were relaxed by a learned potential and then loosely by DFT, which in a few left the potential's cell as it was.", "In our tests the cohesive energies of 22 transition metals missed by 0.4 eV per atom on average, and a compound carries its elements' errors in proportion.", "The states at the Fermi level are averaged over about 0.1 eV.", "The formation energy is relative to ω-Ti (lower in r²SCAN than its usual form), hcp Zn and graphite."], "caution": "Some of these results are doubtful; see the notes after them.", "structure": {"cell": {"a": 3.045, "c": 20.241}, "sites": [["Ti", "6c", 0, 0, 0.2237], ["Zn", "3a", 0, 0, 0], ["C", "3b", 0, 0, 0.5]], "relaxed_in": "r²SCAN", "before_relaxation": {"source": "a calculated one from the Alexandria database", "space_group": "R-3m", "cell": {"a": 3.06, "c": 20.403}, "sites": [["Ti", "6c", 0, 0, 0.2232], ["Zn", "3a", 0, 0, 0], ["C", "3b", 0, 0, 0.5]]}}, "values": {"formation_energy_eV_per_atom": -0.645, "energy_above_hull_meV_per_atom": 35, "cohesive_energy_eV_per_atom": 5.26, "band_gap_eV": 0.0, "states_at_fermi_level_per_eV_per_atom": 0.54, "unenhanced_sommerfeld_coefficient_mJ_per_K2_per_mol_of_atoms": 1.28, "density_g_per_cm3": 5.31, "volume_Å3_per_atom": 13.54, "magnetic_order": "none", "dimensions_of_bonding": 3, "is_polar": false, "nearest_neighbours_Å": {"Ti–C": 2.1, "Ti–Zn": 2.83}, "neighbours": {"Ti": "3 C at 2.10 Å, 3 Zn at 2.83 Å and 9 Ti (3 at 2.90 and 6 at 3.05 Å)", "Zn": "6 Ti at 2.83 Å and 6 Zn at 3.05 Å [cuboctahedron]", "C": "6 Ti at 2.10 Å [CTi₆ octahedron]"}, "lowest_mixture_of_other_formulas": [{"formula": "Ti3Zn3C", "space_group": "Fd-3m", "share_of_atoms": 0.583, "formation_energy_eV_per_atom": -0.521, "structure_is_from": "the Materials Project"}, {"formula": "Ti3C2", "space_group": "Fddd", "share_of_atoms": 0.417, "formation_energy_eV_per_atom": -0.903, "structure_is_from": "Alexandria"}], "energy_above_that_mixture_meV_per_atom": 35}, "notes_on_the_results": {"notes": ["Through its 3 C, Ti shares edges with 3 Ti, and corners with 9 Ti (Ti–C–Ti 93 to 180°). That count leaves out Zn.", "Learned potentials relaxed some other structures of this formula and put them higher, and DFT didn't calculate them, so one may still be lower. The nearest is in space group P6_3/mmc, and is estimated to lie about 20 meV per atom higher.", "The relaxed crystal is itself among the listed phases, one from Alexandria.", "No lower state came from starting with parallel spins."]}, "run_times": {"relaxation_and_ground_state": ["The learned potential PET-MAD, first guess at the structure, which DFT may not use (4 atoms): 9 s on 4 vCPUs (Intel Xeon).", "r²SCAN single point, 4 runs (4 atoms): from 4 s (200 k-points, spin-polarised) to 8 s (722 k-points, spin-polarised, light settings) on 4 vCPUs, summing to 23 s.", "r²SCAN relaxation (4 atoms, 722 k-points, 6 steps): 11 s on 4 vCPUs (Intel Xeon).", "r²SCAN relaxation (4 atoms, 4,624 k-points, 5 steps): 10 s on 16 vCPUs (AMD EPYC).", "r²SCAN single point with band energies (4 atoms, 1,024 k-points, bands at 438 k-points): 9 s on 4 vCPUs (Intel Xeon).", "Together these used 6.1 vCPU-minutes."]}}